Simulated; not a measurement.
{"formula": "CuPtPSe2", "space_group": "Cmc2_1", "property": "surface energy and work function", "of": {"face": "(1 0 0)", "termination": "CuPtPSe2, with CuPtPSe2 at 1.90 Å beneath it as cut"}, "method": {"name": "r²SCAN on a slab", "program": "dft", "known_error": "In our r²SCAN tests, work functions were 0.2 eV too low on average and up to 0.7 (37 faces of 16 crystals), and five elements' mean surface energies within 21% of measurement; compounds' are untested."}, "notes": ["The surface stress is rough: in our test on one face of a metal, it went from 0.8 to 1.9 N/m with the mesh and the thickness.", "The cut breaks 4.1 Cu–Se (2.37 Å), 4.1 Pt–P (2.40 Å) and 4.1 Pt–Se (2.58 Å) bonds per nm², for the two new faces together.", "The slab is bare and stoichiometric. A learned potential (PET-OMat) chose its cut and starting positions, from which r²SCAN relaxed it. A reconstruction may have been missed, and no other thickness was tried.", "The values leave out spin–orbit coupling.", "The remaining notes are on the crystal's structure and ground state.", "r²SCAN puts Cu's and Ag's filled d levels too high, so such a compound's gap is typically 0.6 to 1.1 eV too narrow, and can close."], "values": {"surface_energy_J_per_m2": 0.88, "work_function_eV": 5.25, "tensile_surface_stress_averaged_over_directions_N_per_m": 0.1, "outer_atoms_move_out_from_slab_middle_A": {"Se": {"least": 0.14, "greatest": 0.28}, "Pt": -0.35, "P": -0.17, "Cu": -0.37}}, "structure": {"cell": {"a": 3.806, "b": 16.399, "c": 5.934}, "sites": [["Cu", "4a", 0, 0.0491, 0], ["Pt", "4a", 0, 0.3136, 0.0148], ["P", "4a", 0, 0.2656, 0.3984], ["Se", "4a", 0, 0.0872, 0.6196], ["Se", "4a", 0, 0.3789, 0.629]], "relaxed_in": "r²SCAN", "starting_structure": "a calculated one, made by putting other elements into a structure from the Materials Project or the Crystallography Open Database and relaxing it with the learned potential PET-OMat", "slab": {"atoms": 60, "thickness_A": 11.4, "surface_cell": {"a": 5.93, "b": 16.4, "gamma": 90.0}}}, "ground_state": {"method": "r²SCAN", "program": "dft", "energy_above_hull_meV_per_atom": 20, "magnetic_order": "none"}, "run_times": {"this_property": ["The learned potential PET-OMat, first guess at the structure, which DFT may not use (10 atoms): 8 s on 4 vCPUs (Intel Xeon).", "The learned potential PET-OMat, screening and relaxations of candidate slabs, 3 runs (at most 112 atoms): from 51 s (1 face) to 7.1 min (14 faces) on 16 vCPUs (AMD EPYC), summing to 9.2 min.", "r²SCAN relaxation in a fixed cell, 3 runs (cell with vacuum): from 38 s (20 atoms, 70 k-points, 4 steps) to 2.5 min (60 atoms, 21 k-points, 6 steps) on 16 vCPUs (Intel Xeon), summing to 5.1 min.", "r²SCAN single point, 6 runs: from 48 s (10 atoms, 1,155 k-points) to 3.4 min (60 atoms, 40 k-points, cell with vacuum) on 16 vCPUs (Intel Xeon), summing to 11 min.", "Together these used 6.8 vCPU-hours.", "These runs were for 3 cuts of its faces together."]}}